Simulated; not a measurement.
{"formula": "Ca2AgGa2", "space_group": "P4/mbm", "property": "relaxed structure and formation energy", "method": {"name": "r²SCAN", "program": "dft", "known_error": "On alloys and other crystals with few anions or none in our tests, it missed measured formation enthalpies by 0.05 eV per atom and volumes by 1.5% on average. Its competing phases and elements may have used any of our builds. Put on one zero, their energies agreed within 0.13 meV per atom in nine of ten, but about one magnetic run in fifty ended in another state."}, "notes": ["A learned potential took the relaxation's first steps, and DFT finished it. No distortion of lower symmetry was looked for, except any that an order of spins or orbitals brings, so the crystal may be unstable against one.", "The hull is built from a list of measured and predicted phases of these elements, in the same method. Most of those were relaxed by a learned potential and then loosely by DFT, which in a few left the potential's cell as it was.", "In our tests the cohesive energies of 22 transition metals missed by 0.4 eV per atom on average, and a compound carries its elements' errors in proportion.", "The states at the Fermi level are averaged over about 0.1 eV.", "The formation energy is relative to fcc Ca, fcc Ag and α-Ga.", "Our list of phases has no other structure of this formula, so none was compared."], "structure": {"cell": {"a": 7.138, "c": 4.601}, "sites": [["Ca", "4g", 0.1734, 0.6734, 0], ["Ag", "2b", 0, 0, 0.5], ["Ga", "4h", 0.3734, 0.8734, 0.5]], "relaxed_in": "r²SCAN", "before_relaxation": {"source": "a calculated one from the Alexandria database", "space_group": "P4/mbm", "cell": {"a": 7.263, "c": 4.544}, "sites": [["Ca", "4g", 0.1734, 0.6734, 0], ["Ag", "2b", 0, 0, 0.5], ["Ga", "4h", 0.3729, 0.8729, 0.5]]}}, "values": {"formation_energy_eV_per_atom": -0.398, "energy_above_hull_meV_per_atom": 94, "cohesive_energy_eV_per_atom": 2.94, "band_gap_eV": 0.0, "states_at_fermi_level_per_eV_per_atom": 0.43, "unenhanced_sommerfeld_coefficient_mJ_per_K2_per_mol_of_atoms": 1.01, "density_g_per_cm3": 4.64, "volume_Å3_per_atom": 23.44, "magnetic_order": "none", "dimensions_of_bonding": 3, "is_polar": false, "nearest_neighbours_Å": {"Ga–Ga": 2.56, "Ag–Ga": 2.81, "Ca–Ga": 3.06}, "neighbours": {"Ca": "6 Ga (2 at 3.06 and 4 at 3.16 Å), 5 Ca (1 at 3.50 and 4 at 3.73 Å) and 4 Ag at 3.50 Å", "Ag": "4 Ga at 2.81 Å and 8 Ca at 3.50 Å [cuboctahedron]", "Ga": "1 Ga at 2.56 Å, 2 Ag at 2.81 Å and 6 Ca (2 at 3.06 and 4 at 3.16 Å)"}, "lowest_mixture_of_other_formulas": [{"formula": "CaAgGa", "space_group": "Imm2", "share_of_atoms": 0.6, "formation_energy_eV_per_atom": -0.464, "structure_is_by_analogy": true}, {"formula": "CaGa", "space_group": "Cmcm", "share_of_atoms": 0.4, "formation_energy_eV_per_atom": -0.534, "structure_is_from": "the Materials Project"}], "energy_above_that_mixture_meV_per_atom": 94}, "notes_on_the_results": {"notes": ["No moments survive from a start with parallel spins."]}, "run_times": {"relaxation_and_ground_state": ["The learned potential PET-MAD, first guess at the structure, which DFT may not use (10 atoms): 10 s on 4 vCPUs (AMD EPYC).", "r²SCAN single point, 4 runs (10 atoms): from 11 s (144 k-points, light settings) to 25 s (350 k-points) on 4 vCPUs (Intel Xeon), summing to 73 s.", "r²SCAN relaxation, 2 runs (10 atoms): 7 s (160 k-points, 5 steps) and 9 s (350 k-points, 4 steps) on 16 vCPUs (Intel Xeon).", "r²SCAN single point with band energies (10 atoms, 180 k-points, bands at 118 k-points): 21 s on 16 vCPUs (Intel Xeon).", "Together these used 15 vCPU-minutes."]}}